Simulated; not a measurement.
{"material": "amorphous Sb₄₉Te₂₉Se₂₂", "nominal_atomic_percent": {"Sb": 49.0, "Se": 22.0, "Te": 29.0}, "how_its_cells_were_made": "A learned potential (a NEP) cooled 6 melts of about 100 atoms (starting temperature 1200 K) at 0.7 to 2.1 K/ps, under 0.3 GPa, and another, PET-MAD, annealed them. VASP, in r²SCAN+rVV10 without spin, then relaxed each glass's atoms and volume at 0 K. The melts were cooled under a load, which was chosen to bring six trial glasses near their measured densities. So fast a quench leaves more disorder than a real glass has, and the composition may really crystallise or unmix.", "cells": 6, "density": {"method": "The volume that VASP's r²SCAN+rVV10 gave after the learned potential's quench.", "known_error": "It was about 4% under the measured density in 32 chalcogenide glasses and films.", "g_per_cm3": 5.74}, "thermal_conductivity": {"method": "Calculated by the harmonic theory of Allen and Feldman, in r²SCAN+rVV10 without spin, by our plane-wave PAW DFT code. That relaxed each cell's atoms again at its volume, to 0.003 eV/Å, and found its force constants by perturbation theory, at 300 eV and Γ. They were interpolated to 4×4×4 wavevectors, with the long-ranged forces of the Born charges. Those forces are left out in cells 3, 4, 5 and 6, and the levels there are smeared by 0.05 eV. A mode's diffusivity sums its couplings to the others by the heat flux, and we gave that sum's delta function a Gaussian's standard deviation of 0.28 to 0.3 meV, which is four spacings of the lower half of the modes. The modes have Bose–Einstein statistics, and the structure is frozen at every temperature. Anharmonicity, the long free paths of sound waves, any electrons' heat and a film's interfaces are left out.", "known_error": "It usually reads low, and it failed its check on changes. For about 35 chalcogenide glasses and films at room temperature, it gave a median of about 0.75 of the measured value, and 0.6 to 1.15 for eight in ten. Most bulk selenides read about 0.7, as did Ge₂Sb₂Te₅, the best-measured film, while one laboratory's films and two Te-rich glasses mostly read high. It followed the changes among bulk Ge–Ga–Se glasses, but among like tellurides it did worse than assuming none. Other temperatures are unchecked, and many such glasses soften or crystallise below 600 K.", "numerical_tests": "In tests on about ten chalcogenide cells, another k-point moved the value at 300 K by up to 4%, and the recommended 500 eV by about 1% at most. Leaving out the Born charges' forces lowered it by 2 to 6%. VASP's force constants, with our own sum, gave 7% more in one cell. Twice the atoms moved GeSe₂'s by −1 ± 3%.", "at_300_k_w_per_m_k": 0.17, "its_standard_error_over_the_cells": 0.008, "by_cell_at_300_k_w_per_m_k": {"1": 0.162, "2": 0.176, "3": 0.201, "4": 0.155, "5": 0.177, "6": 0.146}, "thermal_diffusivity_at_300_k_mm2_per_s": 0.138, "by_temperature_w_per_m_k": {"100 K": 0.157, "150 K": 0.165, "200 K": 0.167, "250 K": 0.169, "300 K": 0.17, "400 K": 0.17, "500 K": 0.171, "600 K": 0.171}, "notes_on_the_results": {"cautions": ["Cell 4: Its response to a field was very uneven, or off by over 10% by the program's estimate, so it was run again without the field."]}}, "minimum_thermal_conductivity": {"method": "Cahill and Pohl's formula, for comparison, with the speeds of sound from Voigt's averages of VASP's r²SCAN+rVV10 elastic constants. For those a learned potential proposed how the ions follow a strain.", "known_error": "It reads high. For about 35 chalcogenides, the value at 300 K was a median 1.3 times the measured one, and 1.1 to 2.1 for eight in ten. Such cells' Young's moduli average about 14% under the measured ones, so the speeds are probably a little low.", "longitudinal_and_transverse_speeds_km_per_s": [2.28, 1.21], "at_300_k_w_per_m_k": 0.25, "at_high_temperature_w_per_m_k": 0.25}, "thermodynamics": {"method": "Our harmonic sums over the same r²SCAN+rVV10 modes of our DFT code, at constant volume.", "known_error": "They weren't checked against measurements. They leave out anharmonicity, expansion, the glass transition and the configurational entropy.", "heat_capacity_j_per_g_k": {"100 K": 0.18, "150 K": 0.199, "200 K": 0.207, "250 K": 0.211, "300 K": 0.213, "400 K": 0.216, "500 K": 0.217, "600 K": 0.217}, "vibrational_entropy_at_300_k_j_per_k_and_mole_of_atoms": 48.5, "zero_point_energy_mev_per_atom": 18.5}, "vibrations": {"method": "Our sums over the same harmonic r²SCAN+rVV10 modes and Allen–Feldman diffusivities of our DFT code, with the cells pooled. A participation ratio is 1 where all atoms share a mode's energy equally.", "known_error": "They weren't checked against measurements. In four cells of various glasses, VASP's wavenumbers agreed within about 5 cm⁻¹ (root mean square). So small a cell describes the lowest band poorly, and overstates a localised mode's participation ratio.", "columns": ["per cent of the modes", "their mean diffusivity in mm²/s", "per cent of the conductivity at 300 K", "their mean participation ratio at Γ", "per cent of the infrared intensity at Γ, by the Born charges of cells 1 and 2"], "by_wavenumber_per_cm": {"0 to 20": [3.2, 0.491, 11.8, 0.47, 0.9], "20 to 40": [11.7, 0.292, 25.2, 0.5, 5.4], "40 to 60": [15.5, 0.208, 23.8, 0.51, 7.2], "60 to 80": [14.6, 0.15, 16.2, 0.46, 10.9], "80 to 100": [10.5, 0.104, 8.0, 0.33, 15.4], "100 to 120": [7.4, 0.076, 4.1, 0.22, 14.8], "120 to 140": [7.7, 0.054, 3.0, 0.2, 12.9], "140 to 160": [11.9, 0.055, 4.6, 0.25, 12.7], "160 to 180": [8.8, 0.037, 2.3, 0.18, 8.6], "180 to 200": [4.9, 0.023, 0.8, 0.1, 6.1], "200 to 220": [3.5, 0.01, 0.2, 0.06, 4.4], "220 to 240": [0.1, 0.001, 0.0, 0.02, 0.3], "240 to 260": [0.1, 0.001, 0.0, 0.02, 0.3]}}, "notes_on_the_results": {"remarks": ["1 of the 6 melts showed Bragg peaks at first, and ended amorphous only when cooled again, faster."]}, "run_times": ["r²SCAN+rVV10 relaxation, perturbation theory with a field and Allen–Feldman sums in our DFT code, 3 runs (99 to 101 atoms): 3,002 to 3,451 s each on 16 vCPUs (AMD EPYC).", "r²SCAN+rVV10 relaxation, perturbation theory and Allen–Feldman sums in our DFT code, 4 runs (99 to 101 atoms): 1,001 to 3,099 s each on 16 vCPUs (AMD EPYC)."]}